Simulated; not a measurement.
{"formula": "EuNbO3", "space_group": "Imma", "property": "orbital make-up of the electronic states", "method": {"name": "r²SCAN, with Löwdin's projections of the states", "program": "our DFT code", "known_error": "In our tests on 61 crystals, our DFT code and VASP agreed within 0.05 eV on a centre and 1 point on a share nine times in ten, but another choice of orbitals often changes a share by 10 to 60% of itself, and typically moves a centre by 0.1 eV, or by 0.3 for an early metal's d and 0.7 for a metal's p."}, "notes": ["Our DFT code projects the states on free atoms' orbitals, made orthogonal by Löwdin's method, and our own script averages over energy, so counts and shares are approximate.", "A shell's centre is the mean energy of the middle 80% of its filled states, over all its element's atoms, and its marks are the means around their 10% and 90% points. Its count includes its share of the bonds, so a formally empty shell has one too.", "What a shell has below the lowest energy that is counted, as in the 2s bands of N, O and F, is left out, so its count can be short.", "Energies are from the Fermi level, and states are counted down to −12 eV. A shell may have gaps between its marks, so its centre is a mean and needn't be a level. Weight in a distant band can pull a mark far out, and the centre too.", "Densities of states are of both spins, and are converged to about 5%, except beside narrow peaks and in dips. Those at the Fermi level are averaged over about 0.1 eV, so beside a steep edge they take in its tail.", "The rest of the states lies in shells that aren't named, such as most elements' outer s, or in no orbital, as between the atoms. Most metals' empty p shells aren't projected on, so their neighbours' counts and shares take in part of that weight.", "The d shell of Eu is wide enough to take in part of the neighbours' states, so its weight in the filled states and at the Fermi level can be too high.", "These states are calculated without spin–orbit coupling, which would split Eu 4f.", "The remaining notes are on the crystal's structure and ground state.", "r²SCAN puts Eu's filled 4f levels too high, which narrows the gap of a compound of divalent Eu or closes it, and its volume can be 5% too small.", "Without a U, r²SCAN can turn an insulating oxide or halide with moments into a metal.", "r²SCAN can choose the wrong magnetic order in a metal."], "caution": "The crystal's structure or ground state is in some doubt; see the notes after the results.", "values": {"filled_shells": {"Eu 5d": {"electrons_per_atom": 0.8, "centre_eV": -6.43, "lower_mark_eV": -8.0, "upper_mark_eV": -3.2}, "Eu 4f": {"electrons_per_atom": 6.9, "centre_eV": -0.64, "lower_mark_eV": -0.7, "upper_mark_eV": -0.6}, "Nb 4d": {"electrons_per_atom": 2.9, "centre_eV": -5.45, "lower_mark_eV": -8.4, "upper_mark_eV": -0.3}, "O 2p": {"electrons_per_atom": 4.9, "centre_eV": -6.28, "lower_mark_eV": -8.1, "upper_mark_eV": -4.9}}, "states_at_the_fermi_level_per_eV_per_atom": 0.33, "mean_states_per_eV_per_atom_in_ranges_from_the_fermi_level": {"−1.5 to 0 eV": 1.07, "−0.3 to 0 eV": 0.31, "0 to 0.3 eV": 0.34, "0 to 1.5 eV": 0.53}, "shares_at_the_fermi_level_percent": {"Nb 4d": 70, "Eu 4f": 14, "O 2p": 11, "Eu 5d": 4, "the rest": 2}, "states_at_the_fermi_level_per_eV_per_atom_of_its_element": {"Eu 5d": 0.06, "Eu 4f": 0.22, "Nb 4d": 1.15, "O 2p": 0.063}}, "structure": {"cell": {"a": 5.668, "b": 7.99, "c": 5.722}, "sites": [["Eu", "4e", 0, 0.25, 0.4931], ["Nb", "4a", 0, 0, 0], ["O", "4e", 0, 0.25, 0.9363], ["O", "8g", 0.25, 0.0339, 0.25]], "relaxed_in": "r²SCAN", "starting_structure": "a measured one from the Crystallography Open Database"}, "ground_state": {"method": "r²SCAN", "program": "our DFT code", "energy_above_hull_meV_per_atom": 22, "magnetic_order": "ferromagnetic", "kind_of_order_is_decided_in_this_method": false}, "notes_on_the_results": {"notes": ["Within 1.5 eV of the Fermi level the density of states, per eV and atom and averaged over about 0.1 eV, is highest (5.87) at −0.65 eV. It stays above half of that from −0.78 to −0.53 eV. Unaveraged, it is under 0.002, as in a gap or a very light band, from about −4.42 to −1.27 eV.", "The remaining notes are on the crystal's structure and ground state.", "The magnetic order is undecided, since the lowest states are too close to rank with confidence."]}, "run_times": {"this_property": ["Our DFT code, r²SCAN single point with density of states, 2 runs (10 atoms, 14×14×14 k-mesh for the density of states, spin-polarised): 55 s (8×8×8 k-mesh) and 94 s (12×12×12 k-mesh) on 16 vCPUs (AMD EPYC)."]}}